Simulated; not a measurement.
{"formula": "HC(NH2)2SnI3", "space_group": "Amm2", "property": "piezoelectric response", "method": {"name": "r²SCAN, from the Berry phases and stresses of strained cells, the Born charges and the vibrations at Γ, at 0 K", "program": "dft", "known_error": "In our tests of r²SCAN on three crystals like wurtzite, d₃₃ was 2 to 20% from the measured one, and a soft crystal's coefficients, or those whose electrons' and atoms' parts largely cancel, can be much further off."}, "notes": ["The values leave out spin–orbit coupling.", "The remaining notes are on the crystal's structure and ground state.", "With spin–orbit coupling a gap in r²SCAN is usually too narrow, so it needn't be nearer the real one than the gap without."], "structure": {"cell": {"a": 6.483, "b": 8.69, "c": 9.141}, "sites": [["Sn", "2a", 0, 0, 0], ["C", "2b", 0.5, 0, 0.475], ["N", "4c", 0.3226, 0, 0.5421], ["H", "2b", 0.5, 0, 0.3562], ["H", "4c", 0.1925, 0, 0.4817], ["H", "4c", 0.3104, 0, 0.6525], ["I", "2b", 0.5, 0, -0.015], ["I", "4d", 0, 0.2431, 0.2781]], "relaxed_in": "r²SCAN", "starting_structure": "a calculated one from the Materials Project"}, "values": {"largest_longitudinal_e_C_per_m2": null, "largest_longitudinal_d_pC_per_N": null, "largest_shear_d_pC_per_N": null, "size_of_hydrostatic_d_pC_per_N": null, "largest_longitudinal_g_mV_m_per_N": null, "largest_thickness_coupling_k2_percent": null, "largest_shear_thickness_coupling_k2_percent": null, "largest_clamped_film_e31f_C_per_m2": null, "largest_harvesting_figure_GPa": null, "e_C_per_m2": null, "d_pC_per_N": null}, "ground_state": {"method": "r²SCAN", "program": "dft", "energy_above_hull_meV_per_atom": 58, "magnetic_order": "none"}, "notes_on_the_results": {"notes": ["No reliable coefficients were found. A vibration at Γ is imaginary, at 147i cm⁻¹, so in r²SCAN the crystal would distort, unless zero-point motion or heat holds it. The response to a strain is given only at a minimum. That vibration's kinetic energy is 56% N and 44% H. Moving the atoms along the vibration at 147i cm⁻¹ would lower the space group to C2.", "The remaining notes are on the crystal's structure and ground state.", "At its size, the gap in r²SCAN is typically 20 to 40% too narrow, by our tests, and can be under half the real one."]}, "run_times": {"this_property": ["r²SCAN DFPT Γ-point phonons, permittivity and Born charges with their ground state (12 atoms, 96 k-points, 10×10×10 k-mesh for the density and further k-points of its own for the field's response): 6.5 min on 16 vCPUs (Intel Xeon)."]}}